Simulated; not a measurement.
{"formula": "Rb2Ca2NpO6", "space_group": "C2/m", "property": "band gap", "method": {"name": "HSE06, without phonons or spin–orbit coupling", "program": "dft", "known_error": "We have no test on such magnets, and in our tests on four magnetic dioxides of actinides HSE06 missed the measured gap by 0.3 eV on average."}, "notes": ["The least direct gap is taken within one spin.", "Spin–orbit coupling, which is left out, splits a partly filled f shell, and may change this gap markedly.", "Coordinates of k are in the reciprocal axes of the conventional cell.", "The remaining notes are on the crystal's structure and ground state.", "A partly filled 5f shell has several states in r²SCAN, and a calculation can end in one that is up to 0.1 eV per atom above the lowest, with another gap and another ranking of the magnetic orders.", "The ground state's moments on neptunium are the spins alone, without the orbital moments that spin–orbit coupling brings. The real moments on neptunium, and their order, may be quite different, or they may vanish.", "r²SCAN puts the filled 5f levels of neptunium too high and the empty ones too low, so the real gap may be much wider than r²SCAN's, as it was by 1.5 to 2 eV in our tests of three dioxides.", "r²SCAN can choose the wrong magnetic order, or give one to a crystal that really has none."], "caution": "The crystal's structure or ground state is in some doubt; see the notes after the results.", "values": {"band_gap_eV": 4.3, "gap_type": "between opposite spins", "valence_top_at": "zone-boundary point k = (0, 1, 0)", "conduction_bottom_at": "Γ", "least_direct_gap_eV": 4.32, "least_direct_gap_at": "Γ", "band_gap_with_spin_orbit_eV": null}, "structure": {"cell": {"a": 6.01, "b": 10.209, "c": 6.88, "beta": 107.97}, "sites": [["Rb", "4g", 0, 0.1741, 0], ["Ca", "4h", 0, 0.3358, 0.5], ["Np", "2c", 0, 0, 0.5], ["O", "4i", 0.2319, 0, 0.3309], ["O", "8j", 0.2042, 0.1513, 0.6679]], "relaxed_in": "r²SCAN", "starting_structure": "a calculated one from the Alexandria database"}, "ground_state": {"method": "r²SCAN", "program": "dft", "energy_above_hull_meV_per_atom": 32, "band_gap_eV": 2.23, "band_gap_with_spin_orbit_eV": 1.91, "magnetic_order": "ferromagnetic", "kind_of_order_is_decided_in_this_method": false}, "notes_on_the_results": {"notes": ["The valence top is in the minority spin, and the conduction bottom in the other.", "HSE06 with spin–orbit coupling isn't set up here for magnets. The change that the coupling makes in r²SCAN would leave a gap of 3.98 eV, but what it does to this partly filled shell there needn't hold in HSE06.", "The remaining notes are on the crystal's structure and ground state.", "The magnetic order is undecided, since the lowest states are too close to rank with confidence."]}, "run_times": {"this_property": ["HSE06 single point with band energies, 2 runs (11 atoms, 36 k-points, bands at 5 k-points, spin-polarised): 2.0 to 3.2 min each on 16 vCPUs (Intel Xeon).", "PBEsol+U single point, 2 runs (11 atoms, 18 k-points, spin-polarised): 8 to 9 s each on 4 vCPUs (Intel Xeon).", "PBEsol+U search for the lowest filling of the orbitals (11 atoms, 18 k-points, spin-polarised, light settings): 2.8 min on 4 vCPUs (Intel Xeon).", "Together these used 97 vCPU-minutes."]}}